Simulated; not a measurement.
{"formula": "Ca2ZnN2", "space_group": "I4/mmm", "property": "quasiparticle band gap", "method": {"name": "G₀W₀ from r²SCAN with the DFT code's correction for the incomplete basis and the self-energy's off-diagonal terms, without phonons or spin–orbit coupling, but for the values that name the coupling", "program": "The DFT code, with the basis correction and the off-diagonal terms from", "known_error": "In our tests on 8 compounds of Zn, G₀W₀ from r²SCAN with the basis correction and the self-energy's diagonal alone missed 4 measured band gaps by 0.3 eV on average (by 11% in the median) and by 0.6 at worst, and was too wide in 3 and too narrow in 1. It lay from 0.13 eV below to 1.20 eV above the 4 measured optical gaps, which excitons can lower, and differed from them by 18% in the median. Spin–orbit coupling was included in those tests. This record also has the off-diagonal terms, which usually narrow the gaps of Zn's oxides. With them and with spin–orbit coupling, in 3 compounds of Zn, G₀W₀ from r²SCAN missed 3 measured band gaps by 0.2 eV on average (by 9% in the median) and by 0.3 at worst, and was too wide in 2 and too narrow in 1."}, "notes": ["For the gap with spin–orbit coupling, each band edge is moved as the coupling moves it in r²SCAN.", "Excitons absorb light below this gap: by some tens of meV in a covalent semiconductor, by up to several tenths of an eV in an oxide, and by 1 to 4 eV where molecular ions or separate groups, such as NO₂⁻ or VO₄³⁻, hold them.", "Coordinates of k are in the reciprocal axes of the conventional cell."], "values": {"band_gap_eV": 1.96, "gap_type": "indirect", "valence_top_at": "zone-boundary point k = (0, 0, 1)", "conduction_bottom_at": "zone-boundary point k = (0.5, 0, 0.5)", "least_direct_gap_eV": 2.17, "least_direct_gap_at": "Γ", "numerical_error_eV": 0.25, "quasiparticle_weight_at_valence_top": 0.73, "quasiparticle_weight_at_conduction_bottom": 0.79, "gap_between_the_same_states_in_r²SCAN_eV": 1.01, "gap_between_the_same_states_with_bare_exchange_eV": 8.1, "band_gap_with_spin_orbit_eV": 1.95, "least_direct_gap_with_spin_orbit_eV": 2.15}, "measured": ["Measured: band gap 1.6 eV (crystalline Ca2ZnN2, powder).", "Measured: optical gap 1.6 eV (roughly, an indirect gap, at 300 K, by diffuse reflectance, on a polycrystal).", "Measured: smallest direct gap 1.9 eV (crystalline Ca2ZnN2, powder)."], "structure": {"cell": {"a": 3.571, "c": 12.503}, "sites": [["Ca", "4e", 0, 0, 0.3369], ["Zn", "2a", 0, 0, 0], ["N", "4e", 0, 0, 0.1456]], "relaxed_in": "r²SCAN", "starting_structure": "a measured one from the Crystallography Open Database"}, "ground_state": {"method": "r²SCAN", "program": "dft", "energy_above_hull_meV_per_atom": 0, "band_gap_eV": 1.01, "magnetic_order": "none"}, "notes_on_the_results": {"notes": ["On 200 k-points, with the screening and the empty bands cut off at 100 eV, G₀W₀'s gap is an unconverged 1.58 eV between the two states that form the edges with the basis correction, but before the bands mix. Extrapolating the mesh, from 72 and 200 points, changes that by +0.01 eV. The DFT code's own correction for the incomplete basis, taken from two further runs on that finer mesh, one without it and one with it and with the program's own choice of bands and screening cutoff, changes it by +0.41 eV. The self-energy's off-diagonal terms, which let the bands mix, are from one more run on that mesh, and change the gap by −0.03 eV. The numerical error is about ±0.25 eV, mostly from the basis. The basis's share of that error isn't measured for this crystal, but is taken as 40% of the correction, and at least 0.25 eV. That of the mixing isn't estimated, and is left out.", "Where r²SCAN mixes Zn's filled 3d levels into the valence top, the off-diagonal terms can undo part of that and raise the top, though no second code has checked by how much.", "The weights Z, the gaps between the same states and any remark on the bands' order are for the states before they mix.", "The compact d levels of Zn converge very slowly with the basis in GW, so where they form a band edge, the gap rests on the DFT code's correction for that basis, and may be off by a few tenths of an eV. Its accuracy isn't established for Zn, where the error may be larger.", "Spin–orbit coupling changes r²SCAN's gap by under 0.02 eV.", "The quasiparticle equation is linearised, but for the off-diagonal terms' effect, which is the difference between its roots with and without them. The weights Z are from the runs without the basis correction.", "The DFT code gives the quasiparticle levels and their correction for the basis, and our own scripts extrapolate them in k-points and interpolate them onto a denser mesh of k-points."]}, "run_times": {"this_property": ["G₀W₀@r²SCAN quasiparticle energies with their ground state, 2 runs (5 atoms, 202 bands, 100 eV screening cutoff): 10 s (72 k-points) and 26 s (200 k-points) on 4 vCPUs (AMD EPYC).", "r²SCAN single point with band energies, 2 runs (5 atoms, 147 k-points): 3 s (bands at 10 k-points) and 6 s (bands at 1 k-point) on 4 vCPUs (Intel Xeon).", "G₀W₀@r²SCAN quasiparticle energies without the basis correction, with their ground state (5 atoms, 200 k-points, 202 bands, 100 eV screening cutoff): 1.7 min on 4 vCPUs (Intel Xeon).", "G₀W₀@r²SCAN quasiparticle energies with the basis correction, with their ground state (5 atoms, 200 k-points, 135 bands, 100 eV screening cutoff): 2.0 min on 4 vCPUs (Intel Xeon).", "G₀W₀@r²SCAN quasiparticle energies with the basis correction and off-diagonal terms, with their ground state (5 atoms, 200 k-points, 135 bands, 100 eV screening cutoff): 82 s on 4 vCPUs (Intel Xeon).", "r²SCAN+SOC single point with band energies (5 atoms, 147 k-points, with a search for the band edges over many further k-points): 14 s on 4 vCPUs (AMD EPYC 9R45).", "Together these used 24 vCPU-minutes."]}}